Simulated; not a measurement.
{"formula": "Cu2GeS3", "space_group": "Imm2", "property": "phonon-limited electrical resistivity", "method": {"name": "An attempt at harmonic phonons and their coupling to the electrons by linear response in r²SCAN, without spin–orbit coupling, and then at the Boltzmann equation, whose result our own script scales to the converged plasma energy", "program": "dft"}, "notes": ["The DFT code relaxed the crystal again in r²SCAN, where its volume is the same. Linear response gave its harmonic phonons and their coupling to the electrons, on a mesh that stands for a supercell 11 Å wide. The electrons' smearing of 0.4 eV, with which the phonons were calculated, can hide a weak charge-density wave. For the sums over the Fermi surface, the phonons and their coupling were interpolated onto a much denser mesh.", "The remaining notes are on the crystal's structure and ground state.", "r²SCAN puts Cu's and Ag's filled d levels too high, so such a compound's gap is typically 0.6 to 1.1 eV too narrow, and can close."], "caution": "Some of these results are doubtful; see the notes after them.", "structure": {"cell": {"a": 3.748, "b": 11.105, "c": 5.277}, "sites": [["Cu", "4d", 0, 0.3334, 0], ["Ge", "2a", 0, 0, 0.0304], ["S", "2b", 0, 0.5, 0.2591], ["S", "4d", 0, 0.1678, 0.2562]], "relaxed_in": "r²SCAN", "starting_structure": "a calculated one from the Materials Project"}, "values": {"resistivity_300K_microohm_cm": null}, "ground_state": {"method": "r²SCAN", "program": "dft", "energy_above_hull_meV_per_atom": 11, "magnetic_order": "none"}, "notes_on_the_results": {"notes": ["No value is given. It is a semimetal or a poor metal, with a plasma energy of 0.3 eV in r²SCAN, whose few carriers depend too much on the functional and the mesh.", "Its Fermi surface has features that are too fine for the mesh. The run's numbers follow all the same. They may be far off.", "By the Boltzmann equation, phonons give a perfect crystal 592 μΩ cm at 300 K, as the inverse of its mean conductivity. It is 329 along a, 1052 along b and 924 along c.", "Carriers, in r²SCAN: a plasma energy of 0.26 eV, 0.02 states per eV per atom at the Fermi level, and a root mean square speed of 0.15 × 10⁶ m/s. The plasma energy is a root mean square over directions. It is 0.381 along a, 0.172 along b and 0.184 along c. The density of states is averaged over much less than 0.1 eV, and a mean over that range differs from it.", "Scattering: λ = 0.04, and λ_tr = 0.08 with each collision counted by how much it turns the current. Half of λ_tr comes from phonons under 31.1 meV. The lifetime, by Drude's formula, is 119 fs.", "In μΩ cm, the resistivity is 1207 λ_tr over the square of the plasma energy in eV, times 0.92 for how fully 300 K excites the phonons, and times 0.47 for the rest: the current favours the states that scatter least, and the bands change within kT of the Fermi level. With only the temperature and the phonons' excitation changed, as in Ziman's formula, it rises by 0.383% per K at 300 K, and falls to 82 μΩ cm at 77 K, where that formula errs high. Half of the resistivity at 77 K comes from phonons under 10.9 meV.", "The mean free path, weighted by the current, is 22.5 nm. A square wire 8 nm wide along a, the best of three directions at right angles, would have 695 μΩ cm, if its walls scatter every electron diffusely. That isn't converged, so it isn't among the values.", "By Drude's formula, the resistivity is scaled from the plasma energy on the Fermi surface's mesh to the converged one. The mean free path isn't scaled, and its change with the mesh isn't given. With an eighth of the points on the mesh for the Fermi surface, the resistivity comes out 113% higher, and changes by up to 145% along single directions, and the wire's differs by 49%. That is usually mostly the coarser mesh's own error, and no error bar. The density of states on the mesh for the Fermi surface is 123% above the converged one, so λ is probably about as much too high. The figure that is given for the states at the Fermi level is the converged one, and not the mesh's. The phonons' own mesh wasn't refined. The phonons were calculated directly at none of the wavevectors that would double the primitive cell, so an instability there could be missed."], "on_the_method": {"known_error": "In our tests it gave 0.35 to 1.6 times the measured resistivities of 37 compounds, and typically 0.85 times. Those runs had passed the checks that this one failed."}}, "run_times": {"this_property": ["r²SCAN single point, 2 runs (6 atoms): 6 s (72 k-points) and 21 s (960 k-points) on 4 vCPUs (AMD EPYC).", "r²SCAN relaxation (6 atoms, 360 k-points, 2 steps): 11 s on 4 vCPUs (AMD EPYC).", "r²SCAN DFPT electron–phonon coupling with its ground state, Boltzmann resistivity and Eliashberg equations (6 atoms, 243 k-points, 9-point q-mesh, 4,608-point fine k- and q-mesh): 45 min on 16 vCPUs (AMD EPYC).", "Together these used 12 vCPU-hours."]}}